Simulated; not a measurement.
{"formula": "SrCaFe2As2F2", "space_group": "P4mm", "property": "surface energy and band edges", "of": {"face": "(1 1 4)", "terminations": ["half a plane of As, with half a plane of Fe at 0.25 Å, 0.5 As (out of CaAs) at 0.50 Å, As at 1.72 Å, half a plane of Sr at 1.81 Å, 2 Fe at 1.97 Å, half a plane of F at 2.09 Å, Ca0.5As (out of CaAs) at 2.22 Å and As at 3.44 Å beneath it as cut", "0.5 Ca (out of CaAs), with half a plane of F at 0.12 Å, half a plane of Sr at 0.40 Å, CaAs0.5 (out of CaAs) at 1.72 Å, 2 F at 1.84 Å, half a plane of Fe at 1.96 Å, Sr at 2.12 Å, half a plane of As at 2.21 Å and CaAs at 3.43 Å beneath it as cut"]}, "method": {"name": "r²SCAN on a slab", "program": "dft"}, "notes": ["The cut isn't flat, but goes round some atoms.", "The cut breaks 9.9 Ca–As (3.19 to 3.26 Å), 5.0 Fe–As (2.44 to 2.45 Å), 2.5 Ca–F (2.35 Å), 2.5 Sr–As (3.23 Å) and 2.5 Sr–F (2.47 Å) bonds per nm², besides 2.5 Fe–Fe (2.77 Å) contacts, for the two new faces together.", "The slab's two sides differ, so its energy and stress are their means, and any pair of numbers is in the order of the terminations.", "The slab is bare and stoichiometric. A learned potential (PET-OMat) chose its cut.", "The remaining notes are on the crystal's structure and ground state.", "In square sheets of Fe in tetrahedra, r²SCAN gives moments that are too large, and often a gap. Real crystals with such sheets are mostly metals, with smaller moments or, as in FeSe and LiFeAs, no magnetic order.", "r²SCAN can choose the wrong magnetic order, or give one to a crystal that really has none."], "caution": "Some of these results are doubtful; see the notes after them.", "structure": {"cell": {"a": 3.978, "c": 8.791}, "sites": [["Sr", "1a", 0, 0, 0], ["Ca", "1b", 0.5, 0.5, 0.3082], ["Fe", "2c", 0.5, 0, 0.6487], ["As", "1a", 0, 0, 0.488], ["As", "1b", 0.5, 0.5, 0.811], ["F", "2c", 0.5, 0, 0.1664]], "relaxed_in": "r²SCAN", "starting_structure": "a calculated one from the Open Quantum Materials Database", "slab": {"atoms": 160, "thickness_A": 17.2, "surface_cell": {"a": 5.71, "b": 28.3, "gamma": 90.0}}}, "values": {"mean_surface_energy_J_per_m2": null, "ionisation_energy_eV": null, "electron_affinity_eV": null}, "ground_state": {"method": "r²SCAN", "program": "dft", "energy_above_hull_meV_per_atom": 4, "magnetic_order": "antiferromagnetic"}, "notes_on_the_results": {"notes": ["As cut, the slab has an electric field inside, from a polar cut or from charge that passes between its sides, and it wasn't relaxed. Another termination of this face needn't have one. Such a field tilts a slab's levels, and makes its energy depend on its thickness. So its figures are unreliable, and none is given as a value.", "The remaining notes are on the crystal's structure and ground state.", "In its magnetic order, a distortion strains the crystal by up to 1.5%, which is averaged out in the structure that is given."], "on_the_method": {"known_error": "None applies, since it gives no value."}}, "run_times": {"this_property": ["The learned potential PET-OMat, first guess at the structure, which DFT may not use (16 atoms): 14 s on 4 vCPUs (AMD EPYC).", "The learned potential PET-OMat, screening and relaxations of candidate slabs, 3 runs: from 9 s (at most 96 atoms) to 2.2 min (at most 96 atoms, 12 faces) on 16 vCPUs (AMD EPYC), summing to 3.5 min.", "r²SCAN single point, 2 runs (spin-polarised): 4.0 min (16 atoms, 760 k-points) and 30 min (160 atoms, 5 k-points, cell with vacuum) on 16 vCPUs (AMD EPYC).", "r²SCAN single point (16 atoms, 100 k-points, spin-polarised): 58 s on 4 vCPUs (AMD EPYC).", "r²SCAN single point (160 atoms, 20 k-points, spin-polarised, cell with vacuum): 75 min on 32 vCPUs (Intel Xeon).", "r²SCAN single point with band energies, 2 runs (16 atoms, bands at 1 k-point, spin-polarised): 24 s (32 k-points) and 28 s (64 k-points) on 4 vCPUs (AMD EPYC).", "HSE06 single point with band energies (16 atoms, 32 k-points, bands at 3 k-points, spin-polarised): 58 s on 16 vCPUs (AMD EPYC).", "Together these used 50 vCPU-hours."]}}